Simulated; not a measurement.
{"material": "amorphous Ge₅₀Se₅₀", "family": "infrared chalcogenide glasses", "design": {"base": "Se", "second": "Ge", "second_percent": 50, "third": null, "third_percent": 0, "fourth": null, "fourth_percent": 0}, "nominal_atomic_percent": {"Ge": 50.0, "Se": 50.0}, "method": "One cell of this glass, which learned potentials quenched from the melt and DFT then relaxed. One cell's values scatter about the glass's. The melts were cooled under a load, which was chosen to bring six trial glasses near their measured densities. So fast a quench leaves more disorder than a real glass has, and the composition may really crystallise or unmix. VASP then calculated the cells in r²SCAN+rVV10 at one k-point, without spin. A cell counts as relaxed if no force is over 0.15 eV/Å. A learned potential proposes how the ions follow a strain or a field, and directions in which it slides are pinned. That can leave one cell's modulus a fifth too high. The moduli are Voigt's averages, an upper bound. Neighbours are counted within 0.4 Å of the sum of their covalent radii but not across four-membered rings, and their means are over the atoms. The mean bond length averages each kind of bond's median. The formation energy is from the elements' crystals and molecules, whose runs had their own cutoff and k-meshes, with no correction. The electrons' responses are plain r²SCAN's. The spectrum is of independent electrons on a finer mesh, with the empty bands raised by HSE06's shift. Tauc's line is fitted where α is 100,000 to 400,000 per cm. The index is at 1550 nm, from that spectrum alone. The index leaves out the defects' absorption, below the Tauc gap or under 0.25 eV in r²SCAN. A nearly gapless cell's index can be a fifth from the others'.", "check_against_measurements": {"summary": "Against measurements on chalcogenide films and glasses, this method's mean error, and its root-mean-square error in a change, were: density 3% low and 4% (32 cases, and 1 with no value); Young's modulus 14% low and 20% (32 cases); index 7% high and 11% (18 cases); dielectric constant κ 4% high and 24% (8 cases, and 2 with no value); Tauc gap 22% low and 29% (27 cases). Over amorphous materials of all sorts, they were 1% high and 2% for 50 bond lengths, and 1% high and 13% for 53 coordination numbers. Between like materials the Tauc gap did no better than predicting no change. There were too few cases to judge dielectric constant κ. No formation energy or thermal conductivity was compared.", "properties": {"density": {"bar": "met", "least_change_taken_as_resolved": "10%"}, "Young's modulus": {"bar": "missed, with an error in a change of 20%, against a bar of 13% and 44% for predicting no change", "least_change_taken_as_resolved": "22%"}, "refractive index": {"bar": "missed, with an error in a change of 11%, against a bar of 3.5% and 22% for predicting no change", "least_change_taken_as_resolved": "13%"}, "mean bond length": {"bar": "missed, with an error in a change of 2.7% among films, against a bar of 2% and 22% for predicting no change", "least_change_taken_as_resolved": "4%"}, "mean coordination number": {"bar": "missed, with an error in a change of 13% (15% among films), against a bar of 10% and 69% for predicting no change", "least_change_taken_as_resolved": "17%"}}, "failed": {"Tauc gap, between like materials": "an error in a change of 29%, against a bar of 9% and 24% for predicting no change"}}, "atoms_in_the_cell": {"Ge": 50, "Se": 50}, "density_g_per_cm3": 4.76, "youngs_modulus_gpa": 28.1, "mean_coordination": 3.0, "mean_bond_length_angstrom": 2.485, "formation_energy_ev_per_atom": -0.116, "static_dielectric_constant": 18.438, "refractive_index": 3.566, "tauc_gap_ev": 0.777, "bulk_modulus_gpa": 22.277, "shear_modulus_gpa": 10.893, "electronic_dielectric_constant": 10.686, "hse06_gap_between_levels_at_gamma_ev": 0.81, "failures": [], "structure_from_the_learned_potential": {"cubic_cell_side_angstrom": 13.802, "positions_angstrom": {"Ge": [[2.228, 11.979, 9.669], [9.101, 6.322, 11.459], [11.84, 6.81, 4.593], [7.668, 9.456, 6.7], [4.556, 11.905, 0.123], [7.05, 9.769, 13.255], [4.778, 9.186, 3.05], [3.31, 4.326, 6.287], [0.449, 3.19, 0.348], [8.819, 11.223, 12.202], [5.459, 1.728, 4.868], [8.371, 0.729, 2.624], [9.771, 12.911, 0.076], [11.969, 6.378, 0.446], [2.208, 2.425, 4.121], [5.77, 3.797, 6.739], [7.213, 4.781, 4.916], [0.05, 3.651, 7.484], [13.589, 11.267, 12.095], [6.081, 2.665, 10.353], [3.42, 4.824, 13.136], [7.385, 4.857, 2.349], [6.155, 13.411, 12.607], [10.282, 3.385, 5.948], [4.481, 0.849, 1.678], [3.387, 1.038, 8.334], [0.458, 7.43, 0.838], [3.05, 12.249, 4.107], [3.935, 10.438, 6.94], [12.131, 13.758, 13.448], [0.115, 0.658, 10.676], [13.152, 6.171, 7.052], [11.861, 12.66, 3.403], [9.031, 4.434, 9.718], [7.08, 7.483, 0.365], [10.45, 2.829, 8.355], [8.651, 13.684, 6.743], [0.679, 7.128, 12.175], [6.945, 5.154, 8.476], [10.505, 6.122, 2.461], [1.114, 9.561, 4.205], [6.563, 7.358, 7.426], [3.278, 8.626, 13.448], [11.893, 8.761, 9.437], [0.058, 9.117, 10.889], [3.019, 6.75, 7.025], [13.588, 4.948, 11.193], [12.179, 2.947, 4.417], [10.654, 10.687, 6.568], [9.712, 9.719, 10.328]], "Se": [[11.508, 6.451, 8.91], [8.595, 1.885, 5.301], [9.708, 0.67, 8.821], [7.518, 5.459, 13.045], [13.224, 4.891, 3.536], [2.523, 10.262, 2.324], [5.219, 4.857, 10.149], [9.489, 12.194, 2.393], [12.657, 9.955, 7.5], [6.123, 1.749, 8.105], [10.788, 7.69, 12.569], [4.951, 10.042, 12.101], [13.651, 1.814, 5.939], [1.707, 5.265, 1.152], [0.913, 11.629, 5.289], [6.083, 10.883, 5.752], [8.234, 2.812, 11.283], [9.649, 3.916, 2.315], [4.532, 8.229, 8.362], [1.179, 6.811, 8.525], [3.031, 6.87, 11.651], [5.93, 6.847, 5.188], [3.3, 0.802, 5.781], [9.455, 9.25, 5.117], [8.923, 10.954, 8.321], [1.676, 9.744, 9.244], [2.203, 0.227, 2.537], [2.301, 3.511, 8.388], [1.899, 12.476, 11.99], [2.614, 7.817, 4.87], [4.705, 1.352, 11.738], [0.86, 13.54, 8.481], [12.872, 11.498, 0.507], [4.412, 12.131, 8.824], [11.834, 1.294, 2.732], [4.54, 3.054, 2.968], [6.08, 13.589, 3.416], [12.103, 4.212, 13.097], [12.781, 8.85, 3.454], [7.424, 12.52, 10.777], [6.373, 10.848, 1.537], [8.274, 7.374, 2.446], [12.008, 12.753, 10.992], [4.8, 7.266, 1.211], [9.258, 5.514, 6.017], [7.905, 8.142, 10.404], [12.617, 2.793, 9.441], [7.951, 0.777, 0.012], [1.668, 3.391, 11.91], [11.025, 12.907, 5.837]]}}, "structure_relaxed_by_dft": {"cubic_cell_side_angstrom": 13.829, "positions_angstrom": {"Ge": [[2.24, 12.052, 9.775], [9.112, 6.338, 11.505], [11.702, 6.794, 4.569], [7.703, 9.501, 6.834], [4.503, 11.896, 0.039], [7.074, 9.818, 13.317], [4.691, 9.285, 3.033], [3.358, 4.334, 6.198], [0.502, 3.149, 0.17], [8.863, 11.25, 12.261], [5.442, 1.782, 4.844], [8.473, 0.694, 2.708], [9.764, 12.928, 0.125], [12.05, 6.314, 0.42], [2.157, 2.457, 4.25], [5.828, 3.787, 6.67], [7.22, 4.871, 4.835], [0.033, 3.683, 7.448], [13.609, 11.376, 12.158], [6.093, 2.633, 10.348], [3.487, 4.838, 13.164], [7.358, 4.874, 2.285], [6.168, 13.416, 12.644], [10.287, 3.345, 5.923], [4.542, 0.774, 1.746], [3.415, 1.061, 8.326], [0.499, 7.386, 0.93], [3.063, 12.226, 4.087], [3.895, 10.441, 6.997], [12.141, 13.785, 13.606], [0.091, 0.74, 10.648], [13.182, 6.269, 6.978], [11.88, 12.553, 3.46], [9.061, 4.464, 9.755], [7.065, 7.536, 0.364], [10.445, 2.82, 8.342], [8.651, 13.648, 6.729], [0.702, 7.076, 12.278], [6.977, 5.137, 8.484], [10.517, 6.049, 2.373], [1.018, 9.619, 4.184], [6.596, 7.363, 7.471], [3.301, 8.709, 13.41], [11.975, 8.806, 9.547], [0.075, 9.158, 11.07], [2.98, 6.764, 6.899], [13.729, 5.006, 11.006], [12.165, 2.911, 4.367], [10.746, 10.697, 6.697], [9.797, 9.733, 10.427]], "Se": [[11.504, 6.568, 8.877], [8.591, 1.837, 5.306], [9.644, 0.673, 8.797], [7.363, 5.541, 12.956], [13.168, 4.877, 3.499], [2.402, 10.3, 2.279], [5.174, 4.794, 10.104], [9.479, 12.121, 2.435], [12.769, 10.043, 7.649], [6.106, 1.708, 8.094], [10.723, 7.723, 12.671], [5.041, 10.068, 12.058], [13.754, 1.828, 5.843], [1.717, 5.185, 1.166], [0.955, 11.656, 5.355], [6.074, 10.872, 5.865], [8.254, 2.803, 11.292], [9.602, 3.838, 2.252], [4.502, 8.176, 8.32], [1.191, 6.895, 8.454], [3.082, 6.895, 11.711], [5.998, 6.938, 5.185], [3.319, 0.731, 5.793], [9.511, 9.282, 5.249], [9.006, 11.014, 8.412], [1.851, 9.762, 9.591], [2.207, 0.232, 2.566], [2.313, 3.527, 8.303], [1.885, 12.668, 12.081], [2.486, 7.774, 4.734], [4.714, 1.314, 11.748], [0.82, 13.504, 8.52], [12.816, 11.43, 0.53], [4.416, 12.155, 8.857], [11.827, 1.196, 2.756], [4.624, 3.046, 2.868], [6.166, 13.603, 3.566], [12.212, 4.23, 12.982], [12.649, 8.984, 3.587], [7.502, 12.592, 10.83], [6.318, 10.913, 1.543], [8.333, 7.396, 2.393], [11.992, 12.869, 11.102], [4.778, 7.369, 1.22], [9.298, 5.514, 5.967], [7.96, 8.189, 10.444], [12.613, 2.692, 9.36], [7.924, 0.758, 0.089], [1.837, 3.449, 11.818], [11.107, 12.904, 5.887]]}}, "run_times": ["melt and quench on a learned NEP in LAMMPS, and an anneal on PET-MAD-S 1.6, 6 runs (100 atoms): 1,397 to 1,467 s each on 4 vCPUs (AMD EPYC).", "r²SCAN+rVV10 relaxation in VASP, 6 runs (100 atoms): 383 to 1,181 s each on 16 vCPUs (AMD EPYC, Intel Xeon).", "r²SCAN response to a field in VASP, 4 runs (100 atoms): 1,326 to 2,323 s each on 16 vCPUs (AMD EPYC, Intel Xeon).", "r²SCAN+rVV10 force constants in VASP, 4 runs (100 atoms): 348 to 622 s each on 16 vCPUs (AMD EPYC, Intel Xeon).", "r²SCAN+rVV10 elastic constants in VASP, 6 runs (100 atoms): 581 to 1,309 s each on 16 vCPUs (Intel Xeon).", "HSE06 levels in VASP, 4 runs (100 atoms): 147 to 205 s each on 16 vCPUs (AMD EPYC, Intel Xeon).", "r²SCAN optical spectrum in VASP, 4 runs (100 atoms): 354 to 462 s each on 16 vCPUs (AMD EPYC, Intel Xeon)."]}